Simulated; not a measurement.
{"formula": "Y3ZnN", "space_group": "Cmcm", "property": "relaxed structure and formation energy", "method": {"name": "r²SCAN", "program": "dft", "known_error": "On compounds other than oxides and halides in our tests, it missed measured formation enthalpies by 0.06 eV per atom and volumes by 1.6% on average. Its competing phases and elements may have used any of our builds. Put on one zero, their energies agreed within 0.13 meV per atom in nine of ten, but about one magnetic run in fifty ended in another state."}, "notes": ["A learned potential took the relaxation's first steps, and DFT finished it. No distortion of lower symmetry was looked for, except any that an order of spins or orbitals brings, so the crystal may be unstable against one.", "The hull is built from a list of measured and predicted phases of these elements, in the same method. Most of those were relaxed by a learned potential and then loosely by DFT, which in a few left the potential's cell as it was.", "In our tests the cohesive energies of 22 transition metals missed by 0.4 eV per atom on average, and a compound carries its elements' errors in proportion.", "The states at the Fermi level are averaged over about 0.1 eV.", "A label such as Y1 counts that element's sites, in the structure's order.", "The formation energy is relative to hcp Y (ferromagnetic in r²SCAN, unlike the real metal; the moments lower that metal by about 40 meV per Y atom), hcp Zn and N₂ molecules.", "r²SCAN can give a metal moments that are too large, or that the real one lacks, and can choose the wrong order."], "caution": "Some of these results are doubtful; see the notes after them.", "structure": {"cell": {"a": 3.582, "b": 12.548, "c": 9.542}, "sites": [["Y", "4c", 0, 0.0582, 0.25], ["Y", "8f", 0, 0.3759, 0.0556], ["Zn", "4c", 0, 0.7459, 0.25], ["N", "4a", 0, 0, 0]], "relaxed_in": "r²SCAN", "before_relaxation": {"source": "a calculated one from the Alexandria database", "space_group": "Cmcm", "cell": {"a": 3.575, "b": 12.698, "c": 9.556}, "sites": [["Y", "4c", 0, 0.0532, 0.25], ["Y", "8f", 0, 0.3762, 0.0532], ["Zn", "4c", 0, 0.7473, 0.25], ["N", "4a", 0, 0, 0]]}}, "values": {"formation_energy_eV_per_atom": -0.907, "energy_above_hull_meV_per_atom": 71, "cohesive_energy_eV_per_atom": 4.63, "band_gap_eV": 0.0, "states_at_fermi_level_per_eV_per_atom": 0.45, "unenhanced_sommerfeld_coefficient_mJ_per_K2_per_mol_of_atoms": 1.07, "density_g_per_cm3": 5.36, "volume_Å3_per_atom": 21.44, "magnetic_order": "ferromagnetic", "kind_of_order_is_decided_in_this_method": false, "net_moment_μB_per_formula_unit": 0.92, "dimensions_of_bonding": 3, "is_polar": false, "nearest_neighbours_Å": {"Y–N": 2.43, "Y–Zn": 2.96}, "neighbours": {"Y1": "2 N at 2.49 Å (146° apart), 2 Zn at 2.96 Å and 10 Y (4 at 3.45, 4 at 3.52 and 2 at 3.58 Å)", "Y2": "2 N at 2.43 Å (95° apart), 3 Zn (2 at 3.05 and 1 at 3.29 Å) and 7 Y at 3.29 to 3.58 Å", "Zn": "8 Y (2 at 2.96, 4 at 3.05 and 2 at 3.29 Å)", "N": "6 Y (4 at 2.43 and 2 at 2.49 Å) [NY₆ octahedron, angles 85 to 95°]"}, "shortest_distances_of_other_pairs_Å": {"Zn–Zn": 3.58}, "lowest_mixture_of_other_formulas": [{"formula": "Y2Zn", "space_group": "Pnma", "share_of_atoms": 0.6, "formation_energy_eV_per_atom": -0.273, "structure_is_from": "OQMD"}, {"formula": "YN", "space_group": "Fm-3m", "share_of_atoms": 0.4, "formation_energy_eV_per_atom": -1.959, "structure_is_from": "the Materials Project"}], "energy_above_that_mixture_meV_per_atom": 41}, "notes_on_the_results": {"notes": ["A rougher run with slight opposed spins ended close enough in energy to parallel spins that those may not be the lowest, so the kind of order isn't decided.", "The crystal lies 71 meV per atom above another structure of this formula, one from Alexandria in space group Pnma. That structure has a formation energy of −0.977 eV per atom and 21.2 Å³ per atom, and is listed with 20 atoms in its primitive cell. On its own mesh of k-points, that structure's gap is zero in r²SCAN."]}, "run_times": {"relaxation_and_ground_state": ["The learned potential PET-MAD, first guess at the structure, which DFT may not use (10 atoms): 11 s on 4 vCPUs (Intel Xeon).", "r²SCAN single point, 6 runs (10 atoms): from 11 s (192 k-points, light settings) to 65 s (192 k-points, spin-polarised, light settings) on 4 vCPUs (AMD EPYC), summing to 3.0 min.", "r²SCAN single point, 4 runs (spin-polarised): from 30 s (20 atoms, 96 k-points, light settings) to 78 s (10 atoms, 432 k-points) on 16 vCPUs, summing to 3.3 min.", "r²SCAN relaxation, 2 runs (10 atoms, 180 k-points, 5 steps): 9 s and 18 s (spin-polarised) on 16 vCPUs (AMD EPYC).", "r²SCAN single point with band energies (10 atoms, 432 k-points, bands at 187 k-points, spin-polarised): 34 s on 16 vCPUs (AMD EPYC).", "Together these used 82 vCPU-minutes."]}}